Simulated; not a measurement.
{"formula": "Ti2NbS6", "space_group": "C2/m", "property": "relaxed structure and formation energy", "method": {"name": "r²SCAN+rVV10", "program": "dft", "known_error": "On layered crystals in our tests, it missed measured formation enthalpies by 0.08 eV per atom and volumes by 1.9% on average. Its competing phases and elements may have used one too. Put on one zero, their energies agreed within 0.13 meV per atom in nine of ten, but about one magnetic run in fifty ended in another state."}, "notes": ["A learned potential took the relaxation's first steps, and DFT finished it. No distortion of lower symmetry was looked for, except any that an order of spins or orbitals brings, so the crystal may be unstable against one.", "The hull is built from a list of measured and predicted phases of these elements, in the same method. Most of those were relaxed by a learned potential and then loosely by DFT, which in a few left the potential's cell as it was.", "In our tests the cohesive energies of 22 transition metals missed by 0.4 eV per atom on average, and a compound carries its elements' errors in proportion.", "The states at the Fermi level are averaged over about 0.1 eV.", "A label such as S1 counts that element's sites, in the structure's order.", "The formation energy is relative to ω-Ti (lower in r²SCAN+rVV10 than its usual form), bcc Nb and orthorhombic S₈.", "Our list of phases has no other structure of this formula, so none was compared."], "values": {"formation_energy_eV_per_atom": -1.394, "energy_above_hull_meV_per_atom": 25, "cohesive_energy_eV_per_atom": 5.29, "band_gap_eV": 0.0, "states_at_fermi_level_per_eV_per_atom": 0.34, "unenhanced_sommerfeld_coefficient_mJ_per_K2_per_mol_of_atoms": 0.81, "density_g_per_cm3": 3.54, "volume_Å3_per_atom": 19.87, "magnetic_order": "none", "dimensions_of_bonding": 2, "is_polar": false, "nearest_neighbours_Å": {"Ti–S": 2.41, "Nb–S": 2.45}, "neighbours": {"Ti": "6 S (3 at 2.41, 2 at 2.44 and 1 at 2.45 Å) [TiS₆ octahedron]", "Nb": "6 S (2 at 2.45 and 4 at 2.47 Å) [NbS₆ octahedron, angles 87 to 93°]", "S1": "2 Ti at 2.44 Å and 1 Nb at 2.45 Å", "S2": "3 Ti at 2.41 Å", "S3": "1 Ti at 2.45 Å and 2 Nb at 2.47 Å"}, "shortest_distances_of_other_pairs_Å": {"Ti–Ti": 3.36, "Nb–Nb": 3.39, "Ti–Nb": 3.42}, "lowest_mixture_of_other_formulas": [{"formula": "TiS2", "space_group": "P-3m1", "share_of_atoms": 0.611, "formation_energy_eV_per_atom": -1.515, "structure_is_from": "the Materials Project"}, {"formula": "TiNb4S8", "space_group": "P6_3/mmc", "share_of_atoms": 0.241, "formation_energy_eV_per_atom": -1.45, "structure_is_from": "the Materials Project"}, {"formula": "NbS3", "space_group": "P2_1/m", "share_of_atoms": 0.148, "formation_energy_eV_per_atom": -0.973, "structure_is_from": "the Materials Project"}], "energy_above_that_mixture_meV_per_atom": 25}, "structure": {"cell": {"a": 15.266, "b": 3.392, "c": 7.227, "beta": 107.15}, "sites": [["Ti", "4i", 0.3319, 0, 0.6649], ["Nb", "2a", 0, 0, 0], ["S", "4i", 0.1682, 0, 0.0931], ["S", "4i", 0.1669, 0, 0.572], ["S", "4i", 0.4995, 0, 0.7515]], "relaxed_in": "r²SCAN+rVV10", "before_relaxation": {"source": "a calculated one from the Alexandria database", "space_group": "C2/m", "cell": {"a": 16.471, "b": 3.399, "c": 7.742, "beta": 112.95}, "sites": [["Ti", "4i", 0.3314, 0, 0.6653], ["Nb", "2a", 0, 0, 0], ["S", "4i", 0.1624, 0, 0.1031], ["S", "4i", 0.1729, 0, 0.5618], ["S", "4i", 0.4931, 0, 0.7612]]}}, "notes_on_the_results": {"notes": ["Through its 6 S, Ti shares edges with 4 Ti and 2 Nb. Through its 6 S, Nb shares edges with 4 Ti and 2 Nb.", "The strongest bonds, judged by their lengths, form layers, and the shortest contact between those is S–S at 3.59 Å.", "No lower state came from starting with parallel or opposed spins."]}, "run_times": {"relaxation_and_ground_state": ["The learned potential PET-MAD, first guess at the structure, which DFT may not use (9 atoms): 16 s on 4 vCPUs (AMD EPYC).", "r²SCAN+rVV10 single point, 2 runs (9 atoms): 9 s (60 k-points, spin-polarised) and 9 s (192 k-points, light settings) on 4 vCPUs (AMD EPYC).", "r²SCAN+rVV10 single point, 7 runs (spin-polarised, light settings): from 7 s (9 atoms, 192 k-points) to 14 s (18 atoms, 96 k-points) on 16 vCPUs (AMD EPYC), summing to 74 s.", "r²SCAN+rVV10 relaxation, 2 runs (9 atoms): 13 s (225 k-points, 7 steps) and 19 s (525 k-points, 5 steps) on 16 vCPUs (AMD EPYC).", "r²SCAN+rVV10 single point with band energies (9 atoms, 288 k-points, bands at 386 k-points): 17 s on 16 vCPUs (AMD EPYC).", "Together these used 35 vCPU-minutes."]}}